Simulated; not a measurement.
{"formula": "NaO3", "space_group": "Imm2", "property": "electronic permittivity and Born charges", "method": {"name": "HSE06 perturbation theory, with the ions held, on the structure from r²SCAN, in its magnetic order and averaged over that order's domains", "program": "dft", "known_error": "In our tests of HSE06 on 15 magnetic insulators, beside four in which it gave no value or didn't finish, the electronic permittivity was typically 6% from the measured one, and no crystal's mean error was much over 10%, except in two compounds of Eu, whose values were 20 and 51% too high."}, "notes": ["The indices and the reflectance, at normal incidence, hold well below the gap and above the vibrations, and the polarisability is by Clausius and Mossotti's relation. A single permittivity is a mean over directions, and the single index and the reflectance follow from the mean electronic permittivity. The principal indices are listed lowest first, and the birefringence is their spread.", "Tensors have x along a and y in the plane of a and b, and a Born tensor is that of the atom at its site's listed position, with a row for each direction of the field. An element's sites are numbered in the structure's order.", "The structure's stability wasn't tested in HSE06.", "The remaining notes are on the crystal's structure and ground state.", "r²SCAN can choose the wrong magnetic order, or give one to a crystal that really has none."], "caution": "The crystal's structure or ground state is in some doubt; see the notes after the results.", "structure": {"cell": {"a": 3.433, "b": 5.307, "c": 5.684}, "sites": [["Na", "2a", 0, 0, 0], ["O", "2a", 0, 0, 0.4871], ["O", "4d", 0, 0.21, 0.6186]], "relaxed_in": "r²SCAN", "starting_structure": "a measured one from the Crystallography Open Database"}, "values": {"electronic_permittivity": 2.32, "refractive_index": 1.52, "principal_refractive_indices": [1.363, 1.389, 1.779], "birefringence": 0.416, "reflectance_below_the_gap": 0.043, "electronic_polarisability_Å3_per_formula_unit": 3.77, "electronic_permittivity_tensor": [[1.86, 0, 0], [0, 3.16, 0], [0, 0, 1.93]], "born_charges_e": [{"site": "Na", "mean": 1.13, "tensor": [[1.02, 0, 0], [0, 1.3, 0], [0, 0, 1.08]]}, {"site": "O1", "mean": 0.72, "tensor": [[0.04, 0, 0], [0, 2.23, 0], [0, 0, -0.13]]}, {"site": "O2", "mean": -0.92, "tensor": [[-0.53, 0, 0], [0, -1.77, -0.73], [0, 0.19, -0.48]]}]}, "ground_state": {"method": "r²SCAN", "program": "dft", "energy_above_hull_meV_per_atom": 31, "magnetic_order": "antiferromagnetic"}, "notes_on_the_results": {"notes": ["The remaining notes are on the crystal's structure and ground state.", "Where a spin is spread over several atoms, as here, the gap in r²SCAN was typically about half of HSE06's in our tests."]}, "run_times": {"this_property": ["HSE06 single point (8 atoms, 45 k-points, spin-polarised): 12 s on 16 vCPUs (AMD EPYC).", "HSE06 DFPT permittivity and Born charges with their ground state (8 atoms, 45 k-points, spin-polarised): 4.8 min on 16 vCPUs (Intel Xeon).", "Together these used 81 vCPU-minutes."]}}